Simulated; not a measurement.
{"formula": "FeV2(PO4)3", "space_group": "P-1", "property": "electric field gradients and quadrupole couplings", "method": {"name": "r²SCAN+U (U = 2.5 eV on Fe and 1 eV on V)", "program": "dft", "known_error": "In our tests on 74 crystals, none a known magnet or with a U, 83 quadrupole couplings lay typically 10% from the measured ones, but small ones can be far off, and in four salts with nearly degenerate d orbitals Fe's Mössbauer splittings were mostly 1.6 to 3 times too large."}, "notes": ["The gradients are for atoms at rest. Vzz is the tensor's principal value of largest size. A coupling is the size of eQVzz/h, for the isotope's tabulated quadrupole moment Q (Stone, IAEA, INDC(NDS)-0833, 2021). A site's number counts its element's sites in the structure's order.", "The gradients are those of the magnetic state, whose order, uneven filling of the orbitals or slight distortion can give a site a gradient or an asymmetry that the structure's symmetry forbids. Where it makes a site's atoms differ, the largest is given. An NQR line leaves out the hyperfine field of that order, which would split it.", "The remaining notes are on the crystal's structure and ground state.", "In our tests on oxides, the gap in r²SCAN with a U missed measured ones by 0.5 eV on average, and was about as often too wide as too narrow.", "r²SCAN+U can choose the wrong magnetic order, or give one to a crystal that really has none.", "With a U, an order of the d orbitals can distort a crystal far more than it really does."], "caution": "The crystal's structure or ground state is in some doubt; see the notes after the results.", "values": {"sites": {"Fe1": {"Vzz_1e21_V_per_m2": 20.8, "asymmetry": 0.58}, "Fe2": {"Vzz_1e21_V_per_m2": 21.8, "asymmetry": 0.27}, "V1": {"Vzz_1e21_V_per_m2": -7.23, "asymmetry": 0.59, "Vzz_axis": "at 76° to its shortest bond (to O)", "isotope": "51V", "quadrupole_coupling_size_MHz": 9.09, "highest_NQR_line_MHz": 1.88}, "V2": {"Vzz_1e21_V_per_m2": -9.27, "asymmetry": 0.48, "Vzz_axis": "at 61° to its shortest bond (to O)", "isotope": "51V", "quadrupole_coupling_size_MHz": 11.7, "highest_NQR_line_MHz": 2.44}, "P1": {"Vzz_1e21_V_per_m2": -2.41, "asymmetry": 0.58}, "P2": {"Vzz_1e21_V_per_m2": -1.78, "asymmetry": 0.21}, "P3": {"Vzz_1e21_V_per_m2": -1.82, "asymmetry": 0.19}, "O1": {"Vzz_1e21_V_per_m2": 9.84, "asymmetry": 0.13, "isotope": "17O", "quadrupole_coupling_size_MHz": 6.09, "highest_NQR_line_MHz": 1.82}, "O2": {"Vzz_1e21_V_per_m2": 9.32, "asymmetry": 0.52, "isotope": "17O", "quadrupole_coupling_size_MHz": 5.77, "highest_NQR_line_MHz": 1.65}, "O3": {"Vzz_1e21_V_per_m2": 9.45, "asymmetry": 0.53, "isotope": "17O", "quadrupole_coupling_size_MHz": 5.85, "highest_NQR_line_MHz": 1.67}, "O4": {"Vzz_1e21_V_per_m2": 9.74, "asymmetry": 0.2, "isotope": "17O", "quadrupole_coupling_size_MHz": 6.03, "highest_NQR_line_MHz": 1.8}, "O5": {"Vzz_1e21_V_per_m2": 9.66, "asymmetry": 0.06, "isotope": "17O", "quadrupole_coupling_size_MHz": 5.98, "highest_NQR_line_MHz": 1.79}, "O6": {"Vzz_1e21_V_per_m2": 9.29, "asymmetry": 0.69, "isotope": "17O", "quadrupole_coupling_size_MHz": 5.75, "highest_NQR_line_MHz": 1.6}, "O7": {"Vzz_1e21_V_per_m2": 9.66, "asymmetry": 0.58, "isotope": "17O", "quadrupole_coupling_size_MHz": 5.98, "highest_NQR_line_MHz": 1.7}, "O8": {"Vzz_1e21_V_per_m2": 10.3, "asymmetry": 0.25, "isotope": "17O", "quadrupole_coupling_size_MHz": 6.36, "highest_NQR_line_MHz": 1.88}, "O9": {"Vzz_1e21_V_per_m2": 9.71, "asymmetry": 0.13, "isotope": "17O", "quadrupole_coupling_size_MHz": 6.01, "highest_NQR_line_MHz": 1.8}, "O10": {"Vzz_1e21_V_per_m2": 9.33, "asymmetry": 0.61, "isotope": "17O", "quadrupole_coupling_size_MHz": 5.78, "highest_NQR_line_MHz": 1.63}, "O11": {"Vzz_1e21_V_per_m2": 9.32, "asymmetry": 0.71, "isotope": "17O", "quadrupole_coupling_size_MHz": 5.77, "highest_NQR_line_MHz": 1.6}, "O12": {"Vzz_1e21_V_per_m2": 10.1, "asymmetry": 0.24, "isotope": "17O", "quadrupole_coupling_size_MHz": 6.28, "highest_NQR_line_MHz": 1.86}}}, "structure": {"cell": {"a": 8.398, "b": 8.428, "c": 8.514, "alpha": 60.48, "beta": 60.77, "gamma": 60.94}, "sites": [["Fe", "1a", 0, 0, 0], ["Fe", "1h", 0.5, 0.5, 0.5], ["V", "2i", 0.1429, 0.14, 0.1394], ["V", "2i", 0.3549, 0.357, 0.3569], ["P", "2i", 0.0419, 0.7497, 0.4584], ["P", "2i", 0.2514, 0.5402, 0.9574], ["P", "2i", 0.4588, 0.042, 0.7478], ["O", "2i", 0.0038, 0.8061, 0.6179], ["O", "2i", 0.0506, 0.9128, 0.2639], ["O", "2i", 0.0915, 0.7367, 0.9448], ["O", "2i", 0.1185, 0.3201, 0.5008], ["O", "2i", 0.1913, 0.3827, 0.9871], ["O", "2i", 0.2404, 0.5882, 0.4337], ["O", "2i", 0.2613, 0.0512, 0.9057], ["O", "2i", 0.3176, 0.493, 0.1189], ["O", "2i", 0.3856, 0.9926, 0.1869], ["O", "2i", 0.4173, 0.5608, 0.7627], ["O", "2i", 0.4416, 0.2409, 0.5843], ["O", "2i", 0.4938, 0.1172, 0.3223]], "relaxed_in": "r²SCAN+U (U = 2.5 eV on Fe and 1 eV on V)", "starting_structure": "a calculated one from the Materials Project"}, "ground_state": {"method": "r²SCAN+U", "program": "dft", "energy_above_hull_meV_per_atom": 21, "magnetic_order": "ferromagnetic"}, "notes_on_the_results": {"notes": ["By Löwdin's projections, V1's d orbitals hold 3.15 electrons, and dxy + dx²−y² − (dxz + dyz)/2 − dz² is −0.57, with z along the axis of Vzz; V2's d orbitals hold 3.08 electrons, and dxy + dx²−y² − (dxz + dyz)/2 − dz² is −0.55, with z along the axis of Vzz. These counts move charge from anions to cations, so they compare only between sites with like neighbours, and to about 0.03 electron. A positive imbalance makes Vzz more positive, but uneven p orbitals, which aren't counted, often outweigh it.", "The remaining notes are on the crystal's structure and ground state.", "The crystal's relaxation began in space group R-3c with 36 atoms in the primitive cell, and didn't keep that symmetry.", "The electrons with a U may settle in several states, and this is the lowest that a search found in this cell."]}, "run_times": {"this_property": ["r²SCAN+U single point with electric field gradients (36 atoms, 160 k-points, spin-polarised): 3.3 min on 16 vCPUs (AMD EPYC).", "r²SCAN+U single point (36 atoms, 160 k-points, spin-polarised): 3.8 min on 16 vCPUs (AMD EPYC).", "Together these used 1.9 vCPU-hours."]}}